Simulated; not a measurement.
{"formula": "Zr2VAlN", "space_group": "P4/mmm", "property": "orbital make-up of the electronic states", "method": {"name": "r²SCAN, with Löwdin's projections of the states", "program": "our DFT code", "known_error": "In our tests on 61 crystals, our DFT code and VASP agreed within 0.05 eV on a centre and 1 point on a share nine times in ten, but another choice of orbitals often changes a share by 10 to 60% of itself, and typically moves a centre by 0.1 eV, or by 0.3 for an early metal's d and 0.7 for a metal's p."}, "notes": ["Our DFT code projects the states on free atoms' orbitals, made orthogonal by Löwdin's method, and our own script averages over energy, so counts and shares are approximate.", "A shell's centre is the mean energy of the middle 80% of its filled states, over all its element's atoms, and its marks are the means around their 10% and 90% points. Its count includes its share of the bonds, so a formally empty shell has one too.", "What a shell has below the lowest energy that is counted, as in the 2s bands of N, O and F, is left out, so its count can be short.", "Energies are from the Fermi level, and states are counted down to −12 eV. A shell may have gaps between its marks, so its centre is a mean and needn't be a level. Weight in a distant band can pull a mark far out, and the centre too.", "Densities of states are of both spins, and are converged to about 5%, except beside narrow peaks and in dips. Those at the Fermi level are averaged over about 0.1 eV, so beside a steep edge they take in its tail.", "The rest of the states lies in shells that aren't named, such as most elements' outer s, or in no orbital, as between the atoms. Most metals' empty p shells aren't projected on, so their neighbours' counts and shares take in part of that weight."], "values": {"filled_shells": {"Zr 4d": {"electrons_per_atom": 3.0, "centre_eV": -2.5, "lower_mark_eV": -6.0, "upper_mark_eV": -0.6}, "V 3d": {"electrons_per_atom": 3.7, "centre_eV": -1.88, "lower_mark_eV": -5.8, "upper_mark_eV": -0.4}, "Al 3p": {"electrons_per_atom": 2.4, "centre_eV": -2.64, "lower_mark_eV": -4.5, "upper_mark_eV": -1.4}, "N 2p": {"electrons_per_atom": 4.1, "centre_eV": -5.61, "lower_mark_eV": -6.9, "upper_mark_eV": -4.2}}, "states_at_the_fermi_level_per_eV_per_atom": 0.74, "mean_states_per_eV_per_atom_in_ranges_from_the_fermi_level": {"−1.5 to 0 eV": 0.62, "−0.3 to 0 eV": 0.61, "0 to 0.3 eV": 1.01, "0 to 1.5 eV": 0.75}, "shares_at_the_fermi_level_percent": {"Zr 4d": 56, "V 3d": 29, "Al 3p": 7, "N 2p": 2, "the rest": 7}, "states_at_the_fermi_level_per_eV_per_atom_of_its_element": {"Zr 4d": 1.03, "V 3d": 1.07, "Al 3p": 0.25, "N 2p": 0.083}}, "structure": {"cell": {"a": 4.552, "c": 3.813}, "sites": [["Zr", "2e", 0, 0.5, 0.5], ["V", "1a", 0, 0, 0], ["Al", "1c", 0.5, 0.5, 0], ["N", "1b", 0, 0, 0.5]], "relaxed_in": "r²SCAN", "starting_structure": "a calculated one from the Alexandria database"}, "ground_state": {"method": "r²SCAN", "program": "our DFT code", "energy_above_hull_meV_per_atom": 115, "magnetic_order": "none"}, "notes_on_the_results": {"notes": ["Within 1.5 eV of the Fermi level the density of states, per eV and atom and averaged over about 0.1 eV, is highest (1.19) at the upper end of that range. Within 1.5 eV of the Fermi level it is lowest (0.15) at −0.45 eV."]}, "run_times": {"this_property": ["Our DFT code, r²SCAN single point with density of states (5 atoms, 576 k-points, 3,825-point k-mesh for the density of states): 22 s on 4 vCPUs (AMD EPYC)."]}}